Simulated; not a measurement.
{"formula": "Mg(VO)4(PO4)4", "space_group": "P1", "property": "band gap", "method": {"name": "HSE06, without phonons or spin–orbit coupling", "program": "dft", "known_error": "In our tests on seven magnetic oxides of Ti or V, HSE06's gap was 0.9 to 2.2 eV wider than the measured one."}, "notes": ["The least direct gap is taken within one spin.", "HSE06 can hold up moments and open a false gap in a compound that is really a metal, as many with one d electron or a mixed valence are.", "Coordinates of k are in the reciprocal axes of the conventional cell.", "The remaining notes are on the crystal's structure and ground state.", "r²SCAN+U can choose the wrong magnetic order, or give one to a crystal that really has none.", "A U can give moments to a compound with one d electron that really has none, as it does the metal SrVO₃, and VO₂, whose ions really pair."], "caution": "The crystal's structure or ground state is in some doubt; see the notes after the results.", "values": {"band_gap_eV": 2.12, "gap_type": "indirect", "valence_top_at": "zone-boundary point k = (0.5, 0, 0.5)", "conduction_bottom_at": "zone-boundary point k = (0, 0.5, 0.5)", "least_direct_gap_eV": 2.29, "least_direct_gap_at": "zone-boundary point k = (0.5, 0.5, 0)", "sizes_of_the_largest_moments_within_atomic_spheres_μB": {"V": 0.74}}, "structure": {"cell": {"a": 5.126, "b": 7.307, "c": 10.164, "alpha": 68.33, "beta": 78.78, "gamma": 69.69}, "sites": [["Mg", "1a", -0.0776, 0.0464, -0.0059], ["V", "1a", 0.2203, 0.5433, 0.1799], ["V", "1a", 0.2727, 0.3109, 0.9368], ["V", "1a", 0.3454, 0.0789, 0.6661], ["V", "1a", 0.8104, 0.7857, 0.4414], ["P", "1a", 0.5441, 0.858, 0.1683], ["P", "1a", 0.6922, 0.3714, 0.6622], ["P", "1a", 0.8605, 0.2553, 0.2349], ["P", "1a", 0.9611, 0.7848, 0.7329], ["O", "1a", 0.0525, 0.625, 0.3803], ["O", "1a", 0.1486, 0.8796, 0.7726], ["O", "1a", 0.0761, 0.3126, 0.2832], ["O", "1a", 0.2247, 0.1504, 0.868], ["O", "1a", 0.3118, 0.4974, 0.0292], ["O", "1a", 0.3073, 0.8091, 0.1296], ["O", "1a", 0.4473, 1.0139, 0.528], ["O", "1a", 0.4894, 0.3078, 0.608], ["O", "1a", 0.5298, 0.8176, 0.328], ["O", "1a", 0.5188, 0.0883, 0.0844], ["O", "1a", 0.6429, 0.3087, 0.8262], ["O", "1a", 0.5716, 0.3957, 0.2601], ["O", "1a", 0.6562, 0.9043, 0.7699], ["O", "1a", 0.6445, 0.6051, 0.5946], ["O", "1a", 0.841, 0.7527, 0.113], ["O", "1a", 0.8739, 0.0272, 0.3171], ["O", "1a", 0.9977, 0.8111, 0.5742], ["O", "1a", 0.9928, 0.2633, 0.6188], ["O", "1a", 0.9371, 0.2641, 0.0774], ["O", "1a", 1.0258, 0.5586, 0.8194]], "relaxed_in": "r²SCAN+U (U = 1 eV on V)", "starting_structure": "a calculated one from the Materials Project"}, "ground_state": {"method": "r²SCAN+U", "program": "dft", "energy_above_hull_meV_per_atom": 34, "band_gap_eV": 0.66, "magnetic_order": "ferromagnetic", "kind_of_order_is_decided_in_this_method": false}, "notes_on_the_results": {"notes": ["Both edges belong to the majority spin.", "The remaining notes are on the crystal's structure and ground state.", "The crystal's relaxation moved far from the starting structure.", "The magnetic order is undecided, since the lowest states are too close to rank with confidence."]}, "run_times": {"this_property": ["HSE06 single point with band energies (29 atoms, 24 k-points, bands at 7 k-points, spin-polarised): 1.9 min on 16 vCPUs (AMD EPYC)."]}}